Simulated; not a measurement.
{"material": "amorphous Ge₂₆Si₇Te₆₇", "nominal_atomic_percent": {"Ge": 26.0, "Si": 7.0, "Te": 67.0}, "how_its_cells_were_made": "A learned potential (a NEP) cooled 6 melts of about 100 atoms (starting temperature 1200 K) at 0.7 K/ps, under 0.3 GPa, and another, PET-MAD, annealed them. VASP, in r²SCAN+rVV10 without spin, then relaxed each glass's atoms and volume at 0 K. The melts were cooled under a load, which was chosen to bring six trial glasses near their measured densities. So fast a quench leaves more disorder than a real glass has, and the composition may really crystallise or unmix.", "cell": "Number 5 of 6. One cell's values scatter about the glass's.", "atoms_in_the_cell": {"Ge": 26, "Si": 7, "Te": 67}, "structure": {"method": "A learned potential's quench, last relaxed in r²SCAN+rVV10 by our DFT code.", "cubic_cell_side_angstrom": 15.154, "positions_angstrom": {"Ge": [[13.51, 5.77, 8.48], [5.11, 14.01, 7.02], [14.78, 12.01, 5.5], [6.65, 6.92, 3.8], [6.76, 14.78, 10.43], [3.04, 5.44, 3.73], [0.1, 8.8, 11.99], [3.81, 7.79, 12.74], [1.23, 4.52, 6.01], [0.25, 2.94, 11.33], [1.18, 1.97, 15.01], [4.64, 0.1, 0.2], [9.57, 0.72, 3.29], [6.94, 13.99, 12.82], [12.71, 0.81, 10.46], [3.28, 8.97, 5.66], [3.28, 8.23, 1.47], [1.92, 6.5, 9.64], [13.93, 1.44, 14.81], [8.73, 14.63, 14.52], [14.7, 3.41, 2.84], [10.37, 7.53, 10.71], [13.57, 14.08, 11.96], [6.06, 11.84, 6.12], [5.45, 3.35, 6.27], [12.92, 6.47, 14.14]], "Si": [[10.43, 6.13, 1.57], [14.7, 11.77, 9.13], [9.38, 7.21, 13.88], [10.01, 5.48, 7.79], [8.4, 9.16, 7.79], [9.79, 13.23, 11.26], [2.63, 1.58, 5.24]], "Te": [[8.14, 11.68, 12.4], [5.17, 2.61, 14.86], [6.21, 13.67, 1.51], [11.38, 8.59, 13.09], [8.54, 7.79, 1.05], [8.74, 13.73, 9.0], [8.99, 9.55, 5.36], [6.71, 0.94, 6.94], [12.59, 2.45, 1.62], [7.92, 7.19, 11.88], [10.22, 9.83, 9.34], [14.01, 9.39, 9.69], [4.38, 5.3, 12.18], [11.72, 6.98, 6.78], [3.15, 14.29, 5.25], [4.42, 13.62, 13.33], [10.16, 4.8, 3.67], [6.17, 10.25, 8.22], [13.69, 5.25, 4.43], [13.31, 14.06, 5.96], [4.94, 6.23, 1.75], [13.08, 2.67, 12.59], [9.05, 1.58, 0.83], [14.99, 1.56, 9.16], [11.0, 4.58, 9.98], [0.55, 12.44, 3.1], [7.82, 6.69, 8.01], [2.95, 2.73, 7.49], [13.54, 11.28, 1.84], [1.39, 11.82, 7.42], [4.33, 2.78, 3.8], [1.68, 8.32, 3.52], [9.23, 3.33, 6.72], [10.5, 4.94, 14.42], [10.12, 0.31, 12.39], [0.83, 6.92, 7.31], [4.1, 10.52, 0.53], [6.51, 2.24, 10.41], [1.26, 4.29, 1.1], [12.58, 13.12, 8.51], [11.99, 12.01, 11.5], [4.35, 5.57, 9.46], [0.34, 11.05, 13.4], [4.66, 6.5, 5.71], [2.12, 1.7, 12.61], [8.29, 12.44, 4.87], [4.8, 10.64, 4.2], [9.76, 12.42, 0.32], [7.26, 2.48, 13.06], [2.33, 0.16, 1.34], [13.7, 9.66, 5.75], [10.57, 1.94, 8.83], [0.22, 5.58, 11.48], [0.3, 1.34, 4.26], [15.07, 9.33, 0.47], [10.82, 13.61, 2.6], [1.99, 7.21, 14.52], [0.7, 13.03, 11.01], [5.68, 9.27, 13.83], [11.67, 10.29, 4.07], [13.92, 3.56, 6.79], [7.45, 4.34, 3.42], [12.67, 7.25, 1.55], [13.65, 14.06, 14.57], [2.53, 8.9, 10.67], [6.98, 15.0, 3.86], [4.41, 13.9, 9.55]]}}, "density": {"method": "The volume that VASP's r²SCAN+rVV10 gave after the learned potential's quench.", "known_error": "It was about 4% under the measured density in 32 chalcogenide glasses and films.", "g_per_cm3": 5.07}, "thermal_conductivity": {"method": "Calculated by the harmonic theory of Allen and Feldman, in r²SCAN+rVV10 without spin, by our plane-wave PAW DFT code. That relaxed the cell's atoms again at its volume, to 0.003 eV/Å, and found its force constants by perturbation theory, at 300 eV and Γ. They were interpolated to 4×4×4 wavevectors, with the long-ranged forces of the Born charges. A mode's diffusivity sums its couplings to the others by the heat flux, and we gave that sum's delta function a Gaussian's standard deviation of 0.3 meV, which is four spacings of the lower half of the modes. The modes have Bose–Einstein statistics, and the structure is frozen at every temperature. Anharmonicity, the long free paths of sound waves, any electrons' heat and a film's interfaces are left out.", "known_error": "It usually reads low, and it failed its check on changes. For about 35 chalcogenide glasses and films at room temperature, it gave a median of about 0.75 of the measured value, and 0.6 to 1.15 for eight in ten. Most bulk selenides read about 0.7, as did Ge₂Sb₂Te₅, the best-measured film, while one laboratory's films and two Te-rich glasses mostly read high. It followed the changes among bulk Ge–Ga–Se glasses, but among like tellurides it did worse than assuming none. Other temperatures are unchecked, and many such glasses soften or crystallise below 600 K.", "cautions": ["Some of these results are doubtful; see the notes after them."], "at_300_k_w_per_m_k": 0.118, "along_x_y_and_z_at_300_k_w_per_m_k": [0.112, 0.104, 0.137], "by_temperature_w_per_m_k": {"100 K": 0.111, "150 K": 0.115, "200 K": 0.117, "250 K": 0.117, "300 K": 0.118, "400 K": 0.118, "500 K": 0.118, "600 K": 0.119}, "notes_on_the_results": {"cautions": ["In this cell, some interpolated modes away from Γ are imaginary, and are left out."]}}, "dielectric_response": {"method": "Perturbation theory in r²SCAN+rVV10 by our DFT code, on one shifted k-point, with the ions' part from the harmonic modes at Γ. One soft mode can dominate that part in a cell.", "known_error": "These weren't checked against measurements, and defect levels in a quenched cell's gap can inflate them. In 99 chalcogenide cells the electronic constant was a median 6% above that of a method in VASP, and the static one 9%. In this cell, the program warned that the k-points may be too few for this response.", "electronic_dielectric_constant": 12.4, "static_dielectric_constant": 20.7, "mean_born_charges_e": {"Ge": 1.92, "Si": 2.05, "Te": -0.96}}, "run_times": ["r²SCAN+rVV10 relaxation, perturbation theory with a field and Allen–Feldman sums in our DFT code (100 atoms): 2,733 s on 16 vCPUs (AMD EPYC)."]}